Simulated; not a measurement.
{"formula": "Eu4Ge3Si", "space_group": "Pmm2", "property": "relaxed structure and formation energy", "method": {"name": "r²SCAN", "program": "dft", "known_error": "On alloys and other crystals with few anions or none in our tests, it missed measured formation enthalpies by 0.05 eV per atom and volumes by 1.5% on average. Its competing phases and elements may have used any of our builds. Put on one zero, their energies agreed within 0.13 meV per atom in nine of ten, but about one magnetic run in fifty ended in another state."}, "notes": ["A learned potential took the relaxation's first steps, and DFT finished it. No distortion of lower symmetry was looked for, except any that an order of spins or orbitals brings, so the crystal may be unstable against one.", "The hull is built from a list of measured and predicted phases of these elements, in the same method. Most of those were relaxed by a learned potential and then loosely by DFT, which in a few left the potential's cell as it was.", "The states at the Fermi level are averaged over about 0.1 eV.", "A label such as Eu1 counts that element's sites, in the structure's order.", "Our list of phases has no other structure of this formula, so none was compared.", "r²SCAN puts Eu's filled 4f levels too high, which narrows the gap of a compound of divalent Eu or closes it, and its volume can be 5% too small.", "r²SCAN can choose the wrong magnetic order in a metal."], "structure": {"cell": {"a": 4.026, "b": 4.606, "c": 11.146}, "sites": [["Eu", "1a", 0, 0, 0], ["Eu", "1b", 0, 0.5, 0.4997], ["Eu", "1c", 0.5, 0, 0.2791], ["Eu", "1d", 0.5, 0.5, 0.7824], ["Ge", "1a", 0, 0, 0.7124], ["Ge", "1b", 0, 0.5, 0.2092], ["Ge", "1c", 0.5, 0, 0.5675], ["Si", "1d", 0.5, 0.5, 0.0715]], "relaxed_in": "r²SCAN", "before_relaxation": {"source": "a guess, made by putting other elements into another crystal's structure, and relaxing or resizing it with learned potentials", "space_group": "Pmm2", "cell": {"a": 4.022, "b": 4.604, "c": 11.093}, "sites": [["Eu", "1a", 0, 0, 0], ["Eu", "1b", 0, 0.5, 0.4989], ["Eu", "1c", 0.5, 0, 0.2777], ["Eu", "1d", 0.5, 0.5, 0.7807], ["Ge", "1a", 0, 0, 0.7118], ["Ge", "1b", 0, 0.5, 0.2083], ["Ge", "1c", 0.5, 0, 0.566], ["Si", "1d", 0.5, 0.5, 0.0699]]}}, "values": {"formation_energy_eV_per_atom": -0.772, "energy_above_hull_meV_per_atom": 4, "cohesive_energy_eV_per_atom": 3.9, "band_gap_eV": 0.0, "states_at_fermi_level_per_eV_per_atom": 0.79, "unenhanced_sommerfeld_coefficient_mJ_per_K2_per_mol_of_atoms": 1.85, "density_g_per_cm3": 6.86, "volume_Å3_per_atom": 25.84, "magnetic_order": "ferromagnetic", "kind_of_order_is_decided_in_this_method": true, "net_moment_μB_per_formula_unit": 28.63, "dimensions_of_bonding": 3, "is_polar": true, "nearest_neighbours_Å": {"Ge–Si": 2.53, "Ge–Ge": 2.58, "Eu–Ge": 3.15, "Eu–Si": 3.16}, "neighbours": {"Eu1": "4 Si at 3.16 Å, 3 Ge (1 at 3.21 and 2 at 3.28 Å) and 6 Eu (2 at 3.71 and 4 at 3.90 Å)", "Eu2": "7 Ge (4 at 3.15, 1 at 3.24 and 2 at 3.31 Å) and 8 Eu (2 at 3.74, 4 at 3.92 and 2 at 4.03 Å)", "Eu3": "5 Ge (4 at 3.16 and 1 at 3.21 Å), 2 Si at 3.26 Å and 8 Eu (2 at 3.71, 4 at 3.92 and 2 at 4.03 Å)", "Eu4": "6 Ge (4 at 3.16 and 2 at 3.32 Å), 1 Si at 3.22 Å and 6 Eu (2 at 3.74 and 4 at 3.90 Å)", "Ge1 and Ge3": "2 Ge at 2.58 Å (103° apart) and 7 Eu at 3.15 to 3.32 Å", "Ge2": "2 Si at 2.53 Å (105° apart) and 7 Eu (4 at 3.16, 1 at 3.24 and 2 at 3.28 Å)", "Si": "2 Ge at 2.53 Å (105° apart) and 7 Eu (4 at 3.16, 1 at 3.22 and 2 at 3.26 Å)"}, "lowest_mixture_of_other_formulas": [{"formula": "EuGe", "space_group": "Cmcm", "share_of_atoms": 0.75, "formation_energy_eV_per_atom": -0.809, "structure_is_from": "the Materials Project"}, {"formula": "EuSi", "space_group": "Cmcm", "share_of_atoms": 0.25, "formation_energy_eV_per_atom": -0.677, "structure_is_by_analogy": true}], "energy_above_that_mixture_meV_per_atom": 4}, "notes_on_the_results": {"notes": ["The formation energy is relative to distorted bcc Eu (antiferromagnetic in r²SCAN), diamond Ge and diamond Si.", "The relaxed crystal is itself among the listed phases, one built by analogy with a form of Ho₄Ge₃Si."]}, "run_times": {"relaxation_and_ground_state": ["The learned potential PET-OMat, first guess at the structure, which DFT may not use (8 atoms): 10 s on 4 vCPUs (AMD EPYC).", "r²SCAN single point, 13 runs (8 atoms, spin-polarised): from 32 s (48 k-points) to 67 s (288 k-points, light settings) on 4 vCPUs (Intel Xeon), summing to 11 min.", "r²SCAN single point, 25 runs (spin-polarised): from 21 s (16 atoms, 112 k-points, light settings) to 69 s (16 atoms, 252 k-points) on 16 vCPUs (Intel Xeon), summing to 13 min.", "r²SCAN relaxation, 3 runs (spin-polarised): from 36 s (8 atoms, 192 k-points, 7 steps) to 76 s (16 atoms, 96 k-points, 5 steps) on 16 vCPUs (Intel Xeon), summing to 2.8 min.", "r²SCAN single point with band energies (8 atoms, 504 k-points, bands at 210 k-points, spin-polarised): 53 s on 16 vCPUs (Intel Xeon).", "Together these used 5.2 vCPU-hours."]}}